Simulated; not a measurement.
{"formula": "Mg4SiTe6", "space_group": "Cc", "property": "band gap", "method": {"name": "HSE06, without phonons or spin–orbit coupling, but for the values that name the coupling", "program": "dft", "known_error": "In our tests on 150 semiconductors to which it gave 1 to 4 eV, HSE06 missed the measured gap by 0.3 eV on average, and was up to about 1 eV too narrow in ionic ones."}, "notes": ["The change that spin–orbit coupling makes to the gap is from HSE06 made self-consistent with it.", "In our tests on 16 gaps under 4 eV, HSE06 with the coupling was 0.2 eV narrower than measured on average, and it can be 1 eV narrower in an ionic crystal."], "structure": {"cell": {"a": 13.75, "b": 7.857, "c": 13.741, "beta": 110.07}, "sites": [["Mg", "4a", 0, 0.0791, 0], ["Mg", "4a", 0.1338, 0.3113, 0.3464], ["Mg", "4a", 0.3215, 0.3928, 0.694], ["Mg", "4a", 0.3467, 0.11, 0.009], ["Si", "4a", 0.0699, 0.2255, 0.7559], ["Te", "4a", 0.1153, 0.48, 0.6715], ["Te", "4a", 0.1414, 0.0342, 0.2049], ["Te", "4a", 0.1472, 0.276, 0.9461], ["Te", "4a", 0.3233, 0.2454, 0.5078], ["Te", "4a", 0.3785, 0.2577, 0.2059], ["Te", "4a", 0.4504, 0.2703, 0.8877]], "relaxed_in": "r²SCAN+rVV10", "starting_structure": "a calculated one from the Alexandria database"}, "values": {"band_gap_eV": 1.37, "gap_type": "direct", "valence_top_at": "Γ", "conduction_bottom_at": "Γ", "least_direct_gap_eV": 1.37, "band_gap_with_spin_orbit_eV": 1.28, "least_direct_gap_with_spin_orbit_eV": 1.28}, "ground_state": {"method": "r²SCAN+rVV10", "program": "dft", "energy_above_hull_meV_per_atom": 26, "band_gap_eV": 1.04, "band_gap_with_spin_orbit_eV": 0.97, "magnetic_order": "none"}, "run_times": {"this_property": ["HSE06 single point with band energies (22 atoms, 18 k-points, bands at 4 k-points): 46 s on 32 vCPUs (AMD EPYC).", "HSE06 single point (22 atoms, 9 k-points): 26 s on 16 vCPUs (AMD EPYC).", "HSE06+SOC single point (22 atoms, 9 k-points): 82 s on 32 vCPUs (AMD EPYC).", "Together these used 75 vCPU-minutes."]}}